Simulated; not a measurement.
{"formula": "WCr3B4", "space_group": "Imm2", "property": "altermagnetism and spin splitting", "method": {"name": "r²SCAN", "program": "dft", "known_error": "Its classing of a given order agreed with a second analysis for all 137 antiferromagnets in our tests, so it is as sure as the calculated order and structure."}, "notes": ["The values leave out spin–orbit coupling.", "The remaining notes are on the crystal's structure and ground state.", "r²SCAN puts the magnetic metals Cr, Fe and Co too low in energy beside many of their compounds, so one that has been made can seem unstable, most of all where that element is among its competing phases.", "r²SCAN can give a metal moments that are too large, or that the real one lacks, and can choose the wrong order."], "values": {"is_altermagnet": false, "largest_spin_moment_within_a_sphere_μB": 1.21}, "structure": {"cell": {"a": 2.977, "b": 2.995, "c": 15.99}, "sites": [["W", "2a", 0, 0, 0], ["Cr", "2a", 0, 0, 0.3942], ["Cr", "2b", 0, 0.5, 0.2538], ["Cr", "2b", 0, 0.5, 0.6485], ["B", "2a", 0, 0, 0.5487], ["B", "2a", 0, 0, 0.8531], ["B", "2b", 0, 0.5, 0.1129], ["B", "2b", 0, 0.5, 0.7905]], "relaxed_in": "r²SCAN", "starting_structure": "a calculated one from the Open Quantum Materials Database"}, "ground_state": {"method": "r²SCAN", "program": "dft", "energy_above_hull_meV_per_atom": 7, "magnetic_order": "antiferromagnetic"}, "notes_on_the_results": {"notes": ["In the calculated order, spins are opposed in half of the Cr2–Cr3 pairs at 2.70 Å and in all of the Cr2–Cr2 pairs at 2.98 Å. An element's sites are numbered as they come in the structure. The real crystal's pattern can be another.", "It isn't an altermagnet, since a translation takes one spin's atoms to the other's, which makes the two spins' bands the same at every k-point. None of the orders that were searched is one."]}}